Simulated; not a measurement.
{"formula": "C10H12N2O8S2", "space_group": "P-1", "property": "spin–orbit splittings at the band edges", "method": {"name": "r²SCAN with spin–orbit coupling", "program": "dft", "known_error": "In our tests on 11 semiconductors with no atom heavier than tellurium, r²SCAN's split-off energies were typically 5% under the measured ones (in Carrier and Wei, arXiv:cond-mat/0403409), while its gaps are usually too narrow, and its spin splittings have had only one test against measurement (Sakano et al., arXiv:1205.3005)."}, "notes": ["The bands, and so the gap, were made self-consistent with spin–orbit coupling, with no atom moved.", "The crystal has an inversion, which with time reversal keeps every level twofold, so no band's spins are split.", "Coordinates of k are in the reciprocal axes of the conventional cell.", "The remaining notes are on the crystal's structure and ground state.", "In a crystal of molecules, the gap in r²SCAN+rVV10 was typically 35 to 45% narrower than by G₀W₀ in our tests."], "structure": {"cell": {"a": 6.837, "b": 6.81, "c": 7.863, "alpha": 71.51, "beta": 87.27, "gamma": 78.82}, "sites": [["C", "2i", 0.0399, 0.2384, 0.0243], ["C", "2i", 0.0487, 0.2567, 0.3684], ["C", "2i", 0.1209, 0.782, 0.6964], ["C", "2i", 0.125, 0.7923, 0.8699], ["C", "2i", 0.2104, 0.2847, 0.2578], ["H", "2i", 0.048, 0.2351, 0.8874], ["H", "2i", 0.0555, 0.2644, 0.5033], ["H", "2i", 0.2494, 0.804, 0.6114], ["H", "2i", 0.2552, 0.8212, 0.9233], ["H", "2i", 0.3201, 0.3072, 0.006], ["H", "2i", 0.3477, 0.3165, 0.2958], ["O", "2i", 0.2419, 0.7907, 0.2892], ["O", "2i", 0.4349, 0.092, 0.7574], ["O", "2i", 0.4521, 0.4063, 0.5291], ["O", "2i", 0.4865, 0.392, 0.8457], ["N", "2i", 0.2005, 0.2768, 0.0904], ["S", "2i", 0.4548, 0.7399, 0.2697]], "relaxed_in": "r²SCAN+rVV10", "starting_structure": "a measured one from the Crystallography Open Database"}, "values": {"r²SCAN_gap_without_the_coupling_eV": 3.83, "r²SCAN_gap_with_the_coupling_eV": 3.83, "valence_top_at": "zone-boundary point k = (0, 0.5, 0.5)", "conduction_bottom_at": "near k = (0.46, 0.54, 0.5)", "valence_spin_splitting_meV": 0, "valence_spin_splitting_coefficient_α_eV_Å": 0, "conduction_spin_splitting_meV": 0, "conduction_spin_splitting_coefficient_α_eV_Å": 0}, "ground_state": {"method": "r²SCAN+rVV10", "program": "dft", "energy_above_hull_meV_per_atom": 291, "magnetic_order": "none"}, "notes_on_the_results": {"notes": ["Without the coupling, the valence edge at the zone-boundary point k = (0, 0.5, 0.5) has three levels within 181 meV. With it, the second pair of levels there lies 156 meV lower than the first, and the third 181 meV lower. The closest fit to one threefold level has a split-off energy of 4.0 meV. That doesn't count as a value, since unrelated levels can fit so small an energy by chance.", "Without the coupling, the conduction edge isn't a threefold level that lies clear of the other bands, so it gets no split-off energy."]}, "run_times": {"this_property": ["r²SCAN single point, 2 runs (34 atoms): 5 s (36 k-points) and 9 s (120 k-points) on 16 vCPUs (AMD EPYC).", "r²SCAN single point with band energies, 2 runs (34 atoms, 36 k-points): 6 s (bands at 31 k-points) and 12 s (bands at 118 k-points) on 16 vCPUs (AMD EPYC).", "r²SCAN+SOC single point with band energies (34 atoms, 36 k-points, with a search for the band edges over many further k-points): 15 s on 16 vCPUs (AMD EPYC).", "Together these used 13 vCPU-minutes."]}}